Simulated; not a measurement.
{"formula": "Sc9Te2", "space_group": "Cmc2_1", "property": "vacancy", "of": {"defect": "Te vacancy", "site": ["Te", "8b", 0.2485, 0.3694, 0.9868], "charge": 0}, "method": {"name": "r²SCAN supercell, relaxed in a fixed cell", "program": "dft", "known_error": "In 25 pure metals the vacancy's energy was 0.3 eV from the measured one on average and up to 1.1 eV off; no alloy or metallic compound was checked, and of magnetic compounds only two oxides, whose O vacancies were 0.3 and 0.9 eV too high."}, "notes": ["It is in a ferrimagnetic supercell of 88 atoms that repeats every 8.7 Å.", "In the compound the chemical potential of Te is at most its element's, and wherever it is lower, the vacancy costs less by as much.", "An element's sites are numbered in the order in which the structure lists them.", "The values leave out spin–orbit coupling."], "caution": "The crystal's structure or ground state is in some doubt; see the notes after the results.", "structure": {"cell": {"a": 7.769, "b": 15.61, "c": 17.397}, "sites": [["Sc", "4a", 0, 0.0144, 0], ["Sc", "4a", 0, 0.068, 0.2078], ["Sc", "4a", 0, 0.1368, 0.768], ["Sc", "4a", 0, 0.1825, 0.3692], ["Sc", "4a", 0, 0.2251, 0.5907], ["Sc", "4a", 0, 0.2647, 0.0777], ["Sc", "4a", 0, 0.3254, 0.8626], ["Sc", "4a", 0, 0.3872, 0.3067], ["Sc", "4a", 0, 0.4234, 0.715], ["Sc", "4a", 0, 0.4755, 0.4862], ["Sc", "8b", 0.2176, 0.0117, 0.3446], ["Sc", "8b", 0.2179, 0.2384, 0.2321], ["Sc", "8b", 0.2191, 0.1744, 0.9248], ["Sc", "8b", 0.2189, 0.4259, 0.1514], ["Te", "8b", 0.2469, 0.3802, 0.59], ["Te", "8b", 0.2485, 0.3694, 0.9868]], "relaxed_in": "r²SCAN", "starting_structure": "a calculated one from the Materials Project"}, "values": {"formation_energy_with_its_atom_put_in_its_element_eV": 4.09, "the_same_with_no_atom_moved_eV": 4.33, "element_as": "trigonal Te (space group P3_121)", "change_of_net_moment_muB": 0.9}, "ground_state": {"method": "r²SCAN", "program": "dft", "energy_above_hull_meV_per_atom": 1, "magnetic_order": "ferrimagnetic", "kind_of_order_is_decided_in_this_method": false}, "notes_on_the_results": {"notes": ["Of the sites that DFT relaxed, the cheapest is Te2.", "Relaxing moves the nearest atoms: 9 Sc by between 0.37 Å inwards and 0.12 Å outwards. The only distance that shortens by 0.4 Å or more, to under 3.6 Å, is Sc–Sc, from 3.89 to 3.38 Å.", "A learned potential (PET-OMat) gave DFT its first guesses, and found no other low minimum by pushing the atoms around this vacancy. From the undistorted crystal, DFT reached the same energy. Also relaxed: Te1, 0.04 eV higher (its largest move is Sc's 0.37 Å and its shortest new contact is Sc–Sc at 3.37 Å).", "The remaining notes are on the crystal's structure and ground state.", "DFT often gives a metal weak moments that the real one lacks, so this one's may not be real."]}, "run_times": {"this_property": ["The learned potential PET-OMat, relaxations of a supercell with a vacancy (87 atoms, 2 defect positions): 1.8 min on 16 vCPUs (AMD EPYC).", "r²SCAN relaxation in a fixed cell, 5 runs (12 k-points, spin-polarised): from 9.8 min (88 atoms, 4 steps) to 16 min (87 atoms, 4 steps) on 16 vCPUs (AMD EPYC), summing to 61 min.", "r²SCAN single point, 5 runs (spin-polarised): from 2.2 min (44 atoms, 24 k-points) to 27 min (87 atoms, 72 k-points) on 16 vCPUs (AMD EPYC), summing to 54 min.", "r²SCAN single point (87 atoms, 72 k-points, spin-polarised): 25 min on 32 vCPUs (Intel Xeon).", "Together these used 44 vCPU-hours.", "Its runs, timed or not, include those on the perfect crystal, but not any shared ones behind its element's energy."]}}